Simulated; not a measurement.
{"formula": "NaInSnCl4", "space_group": "P2_1/m", "property": "relaxed structure and formation energy", "method": {"name": "r²SCAN+rVV10", "program": "dft", "known_error": "On layered crystals in our tests, it missed measured formation enthalpies by 0.08 eV per atom and volumes by 1.9% on average. Its competing phases and elements may have used any of our builds. Put on one zero, their energies agreed within 0.13 meV per atom in nine of ten, but about one magnetic run in fifty ended in another state."}, "notes": ["A learned potential took the relaxation's first steps, and DFT finished it. No distortion of lower symmetry was looked for, except any that an order of spins or orbitals brings, so the crystal may be unstable against one.", "The values with spin–orbit coupling rest on a further run, with no atom moved. All the others leave it out.", "The hull is built from a list of measured and predicted phases of these elements, in the same method. Most of those were relaxed by a learned potential and then loosely by DFT, which in a few left the potential's cell as it was.", "A label such as Cl1 counts that element's sites, in the structure's order.", "The formation energy is relative to bcc Na, fcc In, grey Sn and Cl₂ molecules.", "Our list of phases has no other structure of this formula, so none was compared.", "The gap of a halide in r²SCAN+rVV10 is typically 25 to 35% too narrow, by our tests."], "structure": {"cell": {"a": 8.191, "b": 6.779, "c": 8.036, "beta": 106.78}, "sites": [["Na", "2e", 0.1985, 0.25, 0.1907], ["In", "2e", 0.4995, 0.25, 0.7926], ["Sn", "2e", 0.0213, 0.25, 0.7047], ["Cl", "2e", 0.4913, 0.25, 0.1279], ["Cl", "2e", 0.883, 0.25, 0.967], ["Cl", "4f", 0.1957, 0.5018, 0.445]], "relaxed_in": "r²SCAN+rVV10", "before_relaxation": {"source": "a calculated one from the Alexandria database", "space_group": "P2_1/m", "cell": {"a": 8.433, "b": 7.137, "c": 8.567, "beta": 108.63}, "sites": [["Na", "2e", 0.1912, 0.25, 0.2019], ["In", "2e", 0.497, 0.25, 0.8042], ["Sn", "2e", 0.0096, 0.25, 0.6927], ["Cl", "2e", 0.4607, 0.25, 0.1095], ["Cl", "2e", 0.8952, 0.25, 0.9459], ["Cl", "4f", 0.2001, 0.5005, 0.4461]]}}, "values": {"formation_energy_eV_per_atom": -1.322, "energy_above_hull_meV_per_atom": 128, "cohesive_energy_eV_per_atom": 3.11, "band_gap_eV": 2.99, "gap_is_direct": true, "least_direct_gap_eV": 2.99, "density_g_per_cm3": 3.1, "volume_Å3_per_atom": 30.52, "magnetic_order": "none", "formation_energy_with_spin_orbit_eV_per_atom": -1.317, "band_gap_with_spin_orbit_eV": 2.96, "least_direct_gap_with_spin_orbit_eV": 2.96, "dimensions_of_bonding": 2, "is_polar": false, "nearest_neighbours_Å": {"Sn–Cl": 2.49, "Na–Cl": 2.59, "In–Cl": 2.71}, "neighbours": {"Na": "4 Cl (1 at 2.59, 2 at 2.67 and 1 at 2.69 Å) [NaCl₄, with angles of 80, 107, 111 and 129°]", "In": "2 Cl at 2.71 and 3.05 Å (82° apart) [2 more Cl at 3.45 Å]", "Sn": "3 Cl (2 at 2.49 and 1 at 2.67 Å) [SnCl₃ trigonal pyramid]", "Cl1": "1 Na at 2.59 Å and 1 In at 2.71 Å", "Cl2": "1 Sn at 2.67 Å, 1 Na at 2.69 Å and 1 In at 3.05 Å", "Cl3": "1 Sn at 2.49 Å and 1 Na at 2.67 Å"}, "shortest_distances_of_other_pairs_Å": {"Na–Sn": 3.75, "In–Sn": 3.77}, "lowest_mixture_of_other_formulas": [{"formula": "Na3InCl6", "space_group": "P-31c", "share_of_atoms": 0.476, "formation_energy_eV_per_atom": -1.877, "structure_is_from": "the Materials Project"}, {"formula": "InCl3", "space_group": "C2/m", "share_of_atoms": 0.381, "formation_energy_eV_per_atom": -1.461, "structure_is_by_analogy": true}, {"formula": "Sn", "share_of_atoms": 0.143}], "energy_above_that_mixture_meV_per_atom": 128}, "notes_on_the_results": {"notes": ["Through its 4 Cl, Na shares corners with 3 Sn. Through its 3 Cl, Sn shares corners with 3 Na. That count leaves out In.", "The strongest bonds, judged by their lengths, form layers, and the shortest contact between those is Sn–Cl at 3.32 Å.", "No moments survive from a start with parallel spins.", "The band gap is direct, at the zone-boundary point k = (0, 0, 0.5). Here k is in the reciprocal axes of the conventional cell."]}, "run_times": {"relaxation_and_ground_state": ["The learned potential PET-MAD, first guess at the structure, which DFT may not use (14 atoms): 13 s on 4 vCPUs (AMD EPYC).", "r²SCAN+rVV10 single point, 2 runs (14 atoms): 6 s (18 k-points) and 20 s (24 k-points, spin-polarised) on 4 vCPUs (Intel Xeon).", "r²SCAN+rVV10 relaxation, 2 runs (14 atoms): 5 s (90 k-points, 2 steps) and 16 s (24 k-points, 11 steps) on 16 vCPUs.", "r²SCAN+rVV10 single point with band energies, 3 runs (14 atoms, 24 k-points): from 7 s (bands at 32 k-points) to 15 s (bands at 76 k-points) on 16 vCPUs (Intel Xeon), summing to 31 s.", "r²SCAN+rVV10+SOC single point with band energies (14 atoms, 18 k-points, bands at 11 k-points): 16 s on 16 vCPUs (Intel Xeon).", "Together these used 21 vCPU-minutes."]}}